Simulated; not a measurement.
{"formula": "CsYTe3O8", "space_group": "R-3", "property": "relaxed structure and ground state", "method": {"name": "r²SCAN0", "program": "dft", "in_general": "The crystal is relaxed with density functional theory in a plane-wave PAW code, using r²SCAN0, a hybrid of r²SCAN with a quarter of exact exchange, with spin. DFT starts from a learned potential's guess (PET-MAD or PET-OMat) where that lies near the starting structure, and from the starting structure too where the guess goes far. A few collinear magnetic orders are tried wherever a moment survives, and the relaxation keeps the starting symmetry unless such an order lowers it. All this is at 0 K, for perfectly ordered crystals, without zero-point energy, spin–orbit coupling, a Hubbard U or long-range dispersion forces. Here r²SCAN relaxes each crystal first and searches its magnetic orders. r²SCAN0 then relaxes it again on a coarser k-mesh, and its energy is corrected to the usual mesh by the change that r²SCAN shows between the two. In HSE06, where we tested it, that leaves an error of about 2 meV per atom in an insulator, and up to 20 in a metal. Where both functionals give a crystal no moments and a gap of over 0.15 eV, and r²SCAN shows that the coarser mesh displaces its structure, that is corrected in the same way."}, "values": {"volume_Å3_per_atom": 17.04, "density_g_per_cm3": 5.49, "formation_energy_eV_per_atom": -1.784, "band_gap_eV": 5.73, "least_direct_gap_eV": 5.8, "magnetic_order": "none"}, "structure": {"cell": {"a": 7.272, "c": 29.021}, "sites": [["Cs", "6c", 0, 0, 0.1422], ["Y", "3a", 0, 0, 0], ["Y", "3b", 0, 0, 0.5], ["Te", "18f", 0.0009, 0.4985, 0.9401], ["O", "6c", 0, 0, 0.2617], ["O", "6c", 0, 0, 0.3844], ["O", "18f", 0.0049, 0.2498, 0.9513], ["O", "18f", 0.0401, 0.5207, 0.1224]], "relaxed_in": "r²SCAN0", "starting_structure": "a measured one from the Crystallography Open Database", "before_relaxation": {"space_group": "R-3", "cell": {"a": 7.377, "c": 28.933}, "sites": [["Cs", "6c", 0, 0, 0.1426], ["Y", "3a", 0, 0, 0], ["Y", "3b", 0, 0, 0.5], ["Te", "18f", 0.0017, 0.4951, 0.94], ["O", "6c", 0, 0, 0.2593], ["O", "6c", 0, 0, 0.3819], ["O", "18f", 0.0063, 0.2477, 0.9513], ["O", "18f", 0.0424, 0.5274, 0.1228]]}}, "measured": ["Measured at 298 K: a = 7.377 Å and c = 28.933 Å (Kim et al., Inorganic Chemistry, 2014; COD 4341956). The relaxed volume is 2.5% smaller. In the measured cell, the relaxed fractional coordinates put every atom within 0.08 Å of its measured place."], "notes_on_the_results": {"notes": ["Relaxed CsYTe₃O₈: space group R-3, 26 atoms in the primitive cell, 17.04 Å³ per atom, 5.49 g/cm³", "Neighbours: Cs has 13 O at 3.08 to 3.69 Å. Y1 has 6 O at 2.29 Å [YO₆ octahedron, angles 86 to 94°]. Y2 has 6 O at 2.25 Å [YO₆ octahedron]. Te has 4 O (1 at 1.83, 1 at 1.85 and 2 at 2.12 Å, the nearest two 100° apart). O1 has 3 Te at 2.12 Å and 1 Cs at 3.47 Å. O2 has 3 Te at 2.12 Å. O3 has 1 Te at 1.85 Å, 1 Y at 2.29 Å and 1 Cs at 3.25 Å. O4 has 1 Te at 1.83 Å, 1 Y at 2.25 Å and 3 Cs (1 at 3.08 and 2 at 3.69 Å).", "Formation energy: −1.784 eV per atom, from bcc Cs (space group Im-3m), hcp Y (space group P6_3/mmc, antiferromagnetic in the lowest state that our search found in r²SCAN0, unlike the real metal), trigonal Te (space group P3_121) and O₂ molecules.", "Magnetism: no moments.", "r²SCAN had relaxed the crystal to 17.44 Å³ per atom.", "Band gap (r²SCAN0): 5.73 eV, indirect, from a point near k = (0, 0.38, 0.58) to a point near k = (0.35, 0.3, 0.52). The least direct gap is 5.80 eV, at a point near k = (0.48, −0.19, 0.17). On this structure r²SCAN's gap is 3.92 eV, and its least direct gap is 3.98 eV. Here k is in the reciprocal axes of the conventional cell."]}, "run_times": {"this_calculation": ["r²SCAN single point, 2 runs (26 atoms): 6 s (16 k-points) and 13 s (25 k-points, spin-polarised) on 4 vCPUs (AMD EPYC).", "r²SCAN single point, 2 runs (26 atoms, 81 k-points): 5 to 9 s each on 16 vCPUs (AMD EPYC).", "r²SCAN relaxation (26 atoms, 25 k-points, 6 steps): 6 s on 16 vCPUs (AMD EPYC).", "r²SCAN0 relaxation (26 atoms, 16 k-points, 9 steps): 2.5 min on 16 vCPUs (Intel Xeon).", "r²SCAN single point with band energies, 3 runs (26 atoms, 25 k-points): from 7 s (bands at 45 k-points) to 16 s (bands at 52 k-points) on 16 vCPUs (AMD EPYC), summing to 36 s.", "r²SCAN0 single point with band energies (26 atoms, 16 k-points, bands at 3 k-points): 28 s on 16 vCPUs (AMD EPYC).", "Together these used 64 vCPU-minutes."]}}